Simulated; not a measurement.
{"formula": "MnNi2AuN", "space_group": "P4/mmm", "property": "Mössbauer parameters", "of": {"nucleus": "197Au"}, "method": {"name": "r²SCAN", "program": "dft", "known_error": "Those of linear gold(I) were 11 to 38% too small, and those of square-planar gold(III) up to 1.9 mm/s off, most of all where the measured one is near zero. These runs use the DFT code's usual PAW data, as the ground state did."}, "notes": ["The hyperfine field rests on the calculated magnetic order, leaves out its orbital and dipolar parts, which can be as large, and isn't given as a value. It has hardly been tested at this nucleus, and may be several times off.", "Spin–orbit coupling is left out, which can move the gradients at and beside Au. In our tests it moved some heavy elements' by next to nothing, and Bi's in Bi₂Se₃ by over half.", "The gradients are those of the magnetic state, whose order, uneven filling of the orbitals or slight distortion can give a site a gradient or an asymmetry that the structure's symmetry forbids.", "The line was fitted to shifts from −1.47 to +2.45 mm/s, so one outside that range may be further off.", "The remaining notes are on the crystal's structure and ground state.", "r²SCAN can give a metal moments that are too large, or that the real one lacks, and can choose the wrong order."], "values": {"sites": {"Au": {"isomer_shift_mm_per_s": null, "quadrupole_splitting_mm_per_s": -0.49, "Vzz_1e21_V_per_m2": -4.62, "asymmetry": 0.18, "Vzz_axis": "along c", "contact_hyperfine_field_T": null}}}, "structure": {"cell": {"a": 3.844, "c": 3.924}, "sites": [["Mn", "1a", 0, 0, 0], ["Ni", "2e", 0, 0.5, 0.5], ["Au", "1c", 0.5, 0.5, 0], ["N", "1b", 0, 0, 0.5]], "relaxed_in": "r²SCAN", "starting_structure": "a calculated one from the Open Quantum Materials Database"}, "ground_state": {"method": "r²SCAN", "program": "dft", "energy_above_hull_meV_per_atom": 0, "magnetic_order": "antiferromagnetic"}, "notes_on_the_results": {"notes": ["The parameters are for atoms at rest. Velocities are for the γ ray of 77.3 keV. The splitting has the sign of eQVzz, for the ground level's tabulated quadrupole moment Q of +547 mb (Stone, IAEA, INDC(NDS)-0833, 2021).", "At Au the isomer shift comes out as +2.63 mm/s.", "At Au the calculation gives a contact hyperfine field of zero.", "By Löwdin's projections in the DFT code, Au's d orbitals hold 9.72 electrons, and dxy + dx²−y² − (dxz + dyz)/2 − dz² is −0.03, with z along the axis of Vzz. These counts move charge from anions to cations, so they compare only between sites with like neighbours, and to about 0.03 electron. A positive imbalance makes Vzz more positive, but uneven p orbitals, which aren't counted, often outweigh it.", "The isomer shift is against a source in Pt, from the density at the nucleus by a straight line that is fitted to the measured shifts of 12 sites. It misses those by nearly a fifth of their range, so the shift isn't given as a value."]}, "run_times": {"this_property": ["r²SCAN single point with electric field gradients (10 atoms, 3,468 k-points, spin-polarised): 3.5 min on 16 vCPUs (Intel Xeon).", "r²SCAN single point with electric field gradients on a coarser k-mesh as a check (10 atoms, 1,568 k-points, spin-polarised): 55 s on 16 vCPUs (Intel Xeon).", "r²SCAN single point (10 atoms, 800 k-points, spin-polarised): 34 s on 16 vCPUs (AMD EPYC).", "Together these used 80 vCPU-minutes."]}}